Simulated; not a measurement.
{"formula": "Ni5Si", "space_group": "Cm", "property": "magnetocrystalline anisotropy and orbital moments", "method": {"name": "r²SCAN with spin–orbit coupling, in the projected form, by second variation, summed by tetrahedra, without the spins' canting", "program": "dft", "known_error": "On 20 ferromagnetic metals in our tests, given their measured structures and orders, it had the measured easy direction for 16 and the anisotropy constant within a factor of two for 10, but another order can reverse its sign. r²SCAN has no unique form for spins that can tilt. On 60 random magnets with small cells, in the DFT code but with smearing, older PAW data and coarser k-meshes, the spin–orbit part in its multicollinear form, which we trust less, differed from the projected form's by a median of 21%, and had the other sign for 6."}, "notes": ["The anisotropy is for 0 K, and includes the dipolar energy. We haven't tested the orbital moments against measurements.", "An element's sites are numbered as they come in the structure.", "The remaining notes are on the crystal's structure and ground state.", "r²SCAN can give a metal moments that are too large, or that the real one lacks, and can choose the wrong order."], "caution": "Some of these results are doubtful; see the notes after them.", "structure": {"cell": {"a": 9.028, "b": 2.541, "c": 5.734, "beta": 106.6}, "sites": [["Ni", "2a", 0, 0, 0], ["Ni", "2a", 0.0346, 0, 0.5944], ["Ni", "2a", 0.3171, 0, 0.6771], ["Ni", "2a", 0.3625, 0, 0.245], ["Ni", "2a", 0.6574, 0, 0.34], ["Si", "2a", 0.7021, 0, 0.9244]], "relaxed_in": "r²SCAN", "starting_structure": "a calculated one from the Alexandria database"}, "values": {"anisotropy_constant_MJ_per_m3": 0.13, "anisotropy_energy_meV_per_magnetic_atom": 0.025, "easy_axis": "b", "hard_axis": "[1 0 −2]", "direction_is_clear_of_the_k_point_error": false, "spin_magnetisation_T": 0.34, "orbital_moments_μB": {"spins along b": {"Ni1": 0.014, "Ni2": 0.03, "Ni3": 0.021, "Ni4": 0.015, "Ni5": 0.052}, "spins along [0.72 0 1]": {"Ni1": 0.022, "Ni2": 0.026, "Ni3": 0.021, "Ni4": 0.017, "Ni5": 0.054}}}, "ground_state": {"method": "r²SCAN", "program": "dft", "energy_above_hull_meV_per_atom": 108, "magnetic_order": "ferromagnetic", "kind_of_order_is_decided_in_this_method": false}, "notes_on_the_results": {"notes": ["Spin–orbit coupling is added to the collinear state by second variation. In r²SCAN the spin moments within atomic spheres are Ni1 0.30, Ni2 0.40, Ni3 0.34, Ni4 0.26, Ni5 0.70 μB. The magnetic atoms are taken to be those of Ni2 and Ni5.", "The easiest direction comes out as b. Spins along [0.72 0 1] cost 0.0250 meV per magnetic atom more, and along [1 0 −2], the hardest, 0.0395. The barrier between the first two is K = 0.127 MJ/m³, to within about 0.093 from the k-points and how they are summed. K is too near its error, so which direction is easier isn't settled.", "In meV per magnetic atom, the energy along [0.72 0 1] less that along b is made of +0.0076 from spin–orbit coupling in second variation with smearing, +0.0162 from removing the smearing and +0.0012 from the dipolar fields between the atoms (without a sample's shape). Half the change in each element's spin–orbit energy is Ni +0.0068, Si −0.0005. That splits what two elements cause together equally between them, and would add up to the first part if second order were exact. The shares leave out what removing the smearing adds, so they are at best a rough guide to which element causes the anisotropy.", "Orbital moments are means over a site's atoms, projected on orthogonalised (Löwdin) atomic orbitals, in second variation, and positive where parallel to the atom's spin.", "The anisotropy field 2|K|/M would be 0.95 T and the hardness 1.19, but no field, magnetic hardness or energy product is given as a value, since K's sign isn't settled.", "The dipolar part is summed over the spin density of the run without spin–orbit coupling. It leaves out each atom's field on itself, taking an atom to be all the points that lie nearest to it. With touching spheres as the atoms, it would be +0.0011 meV per magnetic atom, in place of +0.0012.", "In its projected form, r²SCAN sees the spin density only along the direction that is being tested, so a tilt of the spins away from that direction has no exchange field. Symmetry lets the spins cant when they lie along some of these directions. The projected form leaves out the energy of that canting, which can exceed the whole anisotropy, and reverse its sign.", "The finest k-mesh has 20,250 points. The directions' energies are summed on it by tetrahedra, which have no smearing but converge more slowly with the k-mesh. The density, the spin and orbital moments and the elements' shares have a Gaussian smearing of 0.1 eV. The PAW data and the cutoff, of 528 eV, are the defaults of the DFT code.", "The remaining notes are on the crystal's structure and ground state.", "Another structure of this formula, one from Alexandria in space group Cmmm, lies 79 meV per atom below the crystal.", "The magnetic order is undecided, since the lowest states are too close to rank with confidence."]}, "run_times": {"this_property": ["r²SCAN single point (6 atoms, 750 k-points, spin-polarised): 1.7 min on 8 vCPUs (Intel Xeon).", "NumPy and SciPy, dipolar sum over the spin density: 5 s on 8 vCPUs (Intel Xeon).", "r²SCAN single point with force-theorem magnetic anisotropy, continued from the converged state, 2 runs (6 atoms, 750 k-points, spin-polarised): 11 min (6,000-point k-mesh for the non-self-consistent bands) and 23 min (20,250-point k-mesh for the non-self-consistent bands) on 8 vCPUs (Intel Xeon).", "Together these used 4.8 vCPU-hours."]}}